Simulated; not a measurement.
{"fragment": "Ru(PF3)5", "formula": "RuP5F15", "covered_by": "O*, 12 in the cell, or 7.5 a nm²", "face": "Ru(0001)", "about": "Part of a network of reactions for the thermal atomic layer deposition of Ru on itself. The slab was cut from the crystal at rev-vdW-DF2's lattice (a = 2.711, c = 4.276 Å), and is 6.4 Å thick, with its lowest 50% of atoms held. In rev-vdW-DF2's tests of this slab with Cl, CO and an adatom, a finer k-mesh than the energies' moved an energy of adsorption by up to 0.01 eV (0.5%), a wider cell (where the site was the same) by 0.01 eV (0.6%), and more held layers by 0.07 eV (3.3%), where the percentages are of those energies' mean size.", "method": "Plane-wave PAW DFT in our DFT code. rev-vdW-DF2 made the structures and vibrations, from starts that learned potentials proposed, and r²SCAN+rVV10, optB88-vdW and RPBE are single points on those structures. optB88-vdW is close kin to rev-vdW-DF2, so their agreement shows little. RPBE has no dispersion, so it binds large fragments too weakly, to the slab and to each other. A star marks what is adsorbed. Energies are electronic, with no zero-point energy unless they say so. PET-MAD ran with D3 dispersion. The slab is Ru100, with its lowest 50 atoms held, in a cell of 1.59 nm² by 27.5 Å, with a dipole correction. Its k-mesh is 2×2 shifted for structures and 3×3 shifted for energies, which are extrapolated from a Gaussian smearing of 0.2 eV. Each energy had a search for lower electronic states. rev-vdW-DF2's also tested for a magnet, and the other methods have spin only where it found one. In a bond or a structure the slab's atoms are marked (s) and the layer's (l), and z is from the slab's highest atom under the layer alone. Atoms count as bonded within 1.22 times the sum of their covalent radii plus 0.1 Å, and hollows of different stacking aren't told apart. Wavenumbers are with the slab held still, so by the reduced mass the stretch of a bond to one of its atoms is too low, by up to about half where that atom is much the lighter. The layer is held still too, so the stretch of a heavy atom's bond to one of its light atoms can be several times too low. The layer's copies are spectators, and whatever the equation names is added to them. Every structure has that same count, which stay whole on the slab but are arranged anew, and its energy is taken against the layer alone, as its own search arranged it, which needn't be the lowest way. What is added can squeeze the spectators into the rest of a small cell, which can cost more than on a wide face at this coverage. Only a metal atom that is added, bare or in a complex, may bond to spectators, and not if one of its ligands is their like. Any other bond to one counts as another species, and so as another step. Whether such a layer would form, or last at a process's temperature, isn't tested here.", "the_layer_alone_in_rev-vdW-DF2": {"copies_by_their_bonds": {"O to 3 Ru": 12}}, "known_errors": ["Against 9 binding energies of H, O and small molecules on Ru, Rh and Ir, derived from measurements, the mean absolute error was 0.33 eV (29% of the mean size) in rev-vdW-DF2, 0.49 (43%) in r²SCAN+rVV10, 0.33 (29%) in optB88-vdW and 0.29 (25%) in RPBE. In rev-vdW-DF2, all of them were too strong. RPBE's error is mostly that of NH₃ and two alkanes, which it binds too weakly or not at all. In rev-vdW-DF2, 7 differences between them of over 0.2 eV (0.61 on average) were 25% off, and 100% had the right sign. So rev-vdW-DF2 missed our pass mark (0.2 eV and 25%, with differences under 50% off and 85% right in sign). Trends between faces are barely tested. No measured case had a halogen, a precursor or a large ligand, or was on Mo or a compound.", "In all 26 whole reactions that were checked against tabulated enthalpies (of metal halides, carbonyls and RuO₄), all four methods put the way from the gaseous precursor to the film too far uphill, by a mean 1.6 to 1.9 eV a molecule (47% to 57% of the mean size). Their spread doesn't show this error, and how it's shared among the steps is unknown.", "That check is of clean faces. Among spectators only two values were checked, water's binding among O on Ru and CO's barrier to burning among O on Rh (with 0.44 of a layer, against the measured 0.5), and the mean absolute error was 0.18 eV (20% of the mean size) in rev-vdW-DF2, 0.33 (37%) in r²SCAN+rVV10, 0.18 (21%) in optB88-vdW and 0.27 (30%) in RPBE. These are too few for a pass.", "A lower arrangement may exist. A fragment that is no step's reactant has seldom had such a start.", "Of 161 random states and tops on covered faces, a search twice as long from another seed found one lower by over 0.1 eV for 29 (18%), by 1.12 eV at most, and only a higher one for 25. It found one for 1 of the 2 that had none.", "In 14 random cases with no spin in the narrower cells, VASP's r²SCAN+rVV10 gave the saddles' heights over their two ends within 0.008 eV of this program's on average (1.0% of their mean size), and 0.04 eV at worst."], "search": "The learned potential PET-MAD relaxed 56 starts, and then 32 changes to the lowest. The starts brought the free molecule down onto the layer or into a hole in it, or took its poses from the clean face, so a lower form may lie behind a barrier. Another learned potential relaxed the lowest again. DFT relaxed 4 of the proposed structures.", "reaction": "Ru(PF3)5(g) → Ru(PF3)5*", "its_energy_eV": {"covered": {"rev-vdW-DF2": -0.68, "r²SCAN+rVV10": -0.98, "optB88-vdW": -1.0, "RPBE": 0.46, "range": "1.46 eV, 187% of their mean size (0.32 eV without RPBE)", "signs": "differ, but only by RPBE's"}, "clean": {"rev-vdW-DF2": -0.51, "r²SCAN+rVV10": -0.79, "optB88-vdW": -0.74, "RPBE": 0.42}}, "rise_from_the_clean_face_eV": {"rev-vdW-DF2": -0.18, "r²SCAN+rVV10": -0.2, "optB88-vdW": -0.26, "RPBE": 0.04, "range": "0.30 eV, 176% of their mean size (0.08 eV without RPBE)", "signs": "differ, but only by RPBE's"}, "in_rev-vdW-DF2": {"bonded": "no bond to the slab", "bonded_on_the_clean_face": "no bond to the slab", "bonds_to_the_slab_Å": "none, and the nearest contact is 2.87 Å", "own_bonds_Å": {"Ru1–P3": 2.24, "F2–P3": 1.58, "P3–F4": 1.58, "P3–F5": 1.58, "Ru1–P7": 2.24, "F6–P7": 1.58, "P7–F8": 1.58, "P7–F9": 1.6, "Ru1–P11": 2.25, "F10–P11": 1.59, "P11–F12": 1.58, "P11–F13": 1.58, "Ru1–P15": 2.26, "F14–P15": 1.57, "P15–F16": 1.57, "P15–F17": 1.57, "Ru1–P19": 2.26, "F18–P19": 1.57, "P19–F20": 1.57, "P19–F21": 1.57}, "bader_charge_e": -0.03, "bader_charges_e": {"Ru1": -0.03, "F2": -0.79, "P3": 2.37, "F4": -0.79, "F5": -0.79, "F6": -0.8, "P7": 2.32, "F8": -0.79, "F9": -0.82, "F10": -0.81, "P11": 2.35, "F12": -0.79, "F13": -0.79, "F14": -0.79, "P15": 2.42, "F16": -0.78, "F17": -0.78, "F18": -0.79, "P19": 2.43, "F20": -0.78, "F21": -0.79}, "work_function_eV": {"the_layer_alone": 6.06, "with_it": 5.86}, "wavenumbers_cm-1": "2i 7 13 14 22 24 31 36 41 49 50 54 60 69 74 75 81 84 167 173 175 177 193 200 206 209 209 211 215 216 300 308 312 332 343 348 349 352 363 366 384 391 392 474 480 481 486 507 736 785 797 801 809 816 819 822 822 838 860 869 871 874 901", "to_the_nearest_spectators_Å": ["F6–O(l) 3.06", "F12–O(l) 3.16", "F9–O(l) 3.21"], "structure_Å": "Ru1 0.00 0.00 4.96; F2 1.38 -0.56 7.92; P3 0.15 0.10 7.19; F4 -1.00 -0.53 8.08; F5 0.20 1.51 7.91; F6 -0.28 2.93 3.38; P7 0.74 1.86 3.95; F8 1.64 2.86 4.77; F9 1.72 1.78 2.68; F10 -1.98 -1.95 3.07; P11 -0.89 -1.93 4.22; F12 0.03 -3.10 3.71; F13 -1.74 -2.79 5.25; F14 -2.84 1.08 3.61; P15 -2.09 0.86 4.97; F16 -3.21 0.07 5.73; F17 -2.31 2.28 5.60; F18 2.59 -1.26 3.31; P19 2.07 -0.88 4.74; F20 2.41 -2.22 5.48; F21 3.29 -0.02 5.21; O(l) -2.37 2.98 1.14; O(l) 1.69 -3.99 1.17; O(l) 4.35 0.69 1.19"}, "run_times": ["a search for a fragment's layers with the learned potential PET-MAD (137 atoms): 3,325 s on 16 vCPUs (AMD EPYC).", "anneals by molecular dynamics, and relaxations with a learned potential, and not DFT (112 atoms): 113 s on one shared H100.", "relaxations with a learned potential, and not DFT, 2 runs (112 to 133 atoms): 1 to 2 s each on one shared H100.", "rev-vdW-DF2 relaxation of a slab in our DFT code, 8 runs (112 to 133 atoms): 83 to 1,070 s each on 16 vCPUs (AMD EPYC, Intel Xeon).", "rev-vdW-DF2 single point on a slab in our DFT code, with a search for lower electronic states, 3 runs (112 atoms): 66 to 700 s each on 16 vCPUs (AMD EPYC).", "a search for a fragment's poses with the learned potential PET-MAD (121 atoms): 1,424 s on 16 vCPUs (AMD EPYC).", "a search for a fragment's poses among spectators with the learned potential PET-MAD (133 atoms): 854 s on 16 vCPUs (Intel Xeon).", "r²SCAN+rVV10 single point on a slab in our DFT code, with a search for lower electronic states, 2 runs (112 to 133 atoms): 411 to 1,463 s each on 16 vCPUs (AMD EPYC, Intel Xeon).", "optB88-vdW single point on a slab in our DFT code, with a search for lower electronic states, 2 runs (112 to 133 atoms): 93 to 174 s each on 16 vCPUs (AMD EPYC).", "RPBE single point on a slab in our DFT code, with a search for lower electronic states, 2 runs (112 to 133 atoms): 111 to 170 s each on 16 vCPUs (AMD EPYC, Intel Xeon).", "a run of our DFT code that needed more memory (133 atoms): 316 s on 16 vCPUs (AMD EPYC).", "rev-vdW-DF2 single point on a slab in our DFT code, with a search for lower electronic states (133 atoms): 1,656 s on 32 vCPUs (Intel Xeon).", "rev-vdW-DF2 force constants of an adsorbate by finite differences in our DFT code, 4 runs (133 atoms): 1,086 to 3,870 s each on 16 vCPUs (AMD EPYC, Intel Xeon)."]}